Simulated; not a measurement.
{"formula": "Nb2S9", "space_group": "P-1", "property": "surface energy and band edges", "of": {"face": "(1 0 -1)", "termination": "S, with S at 0.49 Å, S at 0.76 Å, S at 1.21 Å, S at 1.34 Å, S at 1.47 Å and 2 S at 1.69 Å beneath it as cut"}, "method": {"name": "r²SCAN+rVV10 on a slab, with HSE06 for the band edges that are marked so", "program": "dft", "known_error": "In our tests on ten faces, ionisation energies were on average 0.4 eV off in HSE06 and 0.8 in r²SCAN, and up to 1.1 and 1.7 too low (MgO), and seven faces' affinities 0.3 and 0.4 eV off on average, and up to 0.9 and 1.2; the surface energy is untested."}, "notes": ["Layers, chains or molecules can stay where the learned potential left them, with forces under the limit, so the outer atoms' moves are unsure.", "The cut breaks no bond between nearest neighbours.", "The slab is bare and stoichiometric. A learned potential (PET-OMat) chose its cut and starting positions, from which r²SCAN+rVV10 relaxed it, with its middle held. A reconstruction may have been missed.", "The remaining notes are on the crystal's structure and ground state.", "The gap in r²SCAN+rVV10 is typically 20 to 30% too narrow, by our tests."], "structure": {"cell": {"a": 7.793, "b": 8.143, "c": 7.886, "alpha": 98.66, "beta": 91.12, "gamma": 94.31}, "sites": [["Nb", "2i", 0.0921, 0.1371, 0.1006], ["Nb", "2i", 0.4133, 0.3958, 0.3591], ["S", "2i", 0.0087, 0.5847, 0.7934], ["S", "2i", 0.0323, 0.8592, 0.1928], ["S", "2i", 0.0916, 0.3104, 0.4102], ["S", "2i", 0.1781, 0.0031, 0.8114], ["S", "2i", 0.2301, 0.4304, 0.084], ["S", "2i", 0.3503, 0.6933, 0.4632], ["S", "2i", 0.3978, 0.0927, 0.2061], ["S", "2i", 0.4258, 0.3343, 0.6635], ["S", "2i", 0.4398, 0.7371, 0.8947]], "relaxed_in": "r²SCAN+rVV10", "starting_structure": "a guess, made by putting other elements into another crystal's structure, and relaxing or resizing it with learned potentials", "slab": {"atoms": 66, "thickness_A": 16.8, "surface_cell": {"a": 8.14, "b": 10.98, "gamma": 99.3}}}, "values": {"surface_energy_J_per_m2": 0.17, "ionisation_energy_eV": 5.27, "electron_affinity_eV": 3.94, "ionisation_energy_hse06_eV": 5.62, "electron_affinity_hse06_eV": 3.58, "gap_at_face_eV": 1.33, "tensile_surface_stress_averaged_over_directions_N_per_m": 0.1, "outer_atoms_move_out_from_slab_middle_A": {"S": 0.02}}, "ground_state": {"method": "r²SCAN+rVV10", "program": "dft", "energy_above_hull_meV_per_atom": 26, "magnetic_order": "none"}, "run_times": {"this_property": ["The learned potential PET-OMat, first guess at the structure, which DFT may not use (22 atoms): 14 s on 4 vCPUs (AMD EPYC).", "The learned potential PET-OMat, screening and relaxations of candidate slabs, 4 runs: from 88 s (at most 128 atoms, 1 face) to 5.8 min (at most 128 atoms, 13 faces) on 16 vCPUs (Intel Xeon), summing to 12 min.", "r²SCAN+rVV10 relaxation in a fixed cell, 6 runs (cell with vacuum): from 29 s (44 atoms, 6 k-points, 7 steps) to 52 s (66 atoms, 4 k-points, 8 steps) on 16 vCPUs (AMD EPYC), summing to 3.9 min.", "r²SCAN+rVV10 single point, 12 runs: from 6 s (22 atoms, 30 k-points) to 29 s (66 atoms, 6 k-points, cell with vacuum) on 16 vCPUs (AMD EPYC), summing to 3.1 min.", "r²SCAN+rVV10 single point with band energies, 4 runs: from 10 s (22 atoms, 36 k-points, bands at 1 k-point) to 49 s (66 atoms, 6 k-points, bands at 17 k-points, cell with vacuum) on 16 vCPUs (AMD EPYC), summing to 2.3 min.", "r²SCAN+rVV10 single point with band energies (22 atoms, 16 k-points, bands at 1 k-point): 18 s on 4 vCPUs (AMD EPYC).", "HSE06 single point with band energies (22 atoms, 36 k-points, bands at 3 k-points): 42 s on 32 vCPUs (Intel Xeon).", "HSE06 single point, 3 runs (44 atoms, 4 k-points, cell with vacuum): 52 to 77 s each on 16 vCPUs (AMD EPYC), summing to 3.2 min.", "Together these used 7.1 vCPU-hours.", "These runs were for 3 cuts of its faces together."]}}